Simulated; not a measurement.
{"formula": "Na2MoF6", "space_group": "P4_2/mnm", "property": "effective masses", "method": {"name": "r²SCAN+U without spin–orbit coupling or phonons, as the bare bands' conductivity masses, averaged over each edge's carriers at 300 K", "program": "The DFT code and BoltzTraP2 26.3.1"}, "notes": ["A carrier's mass is the harmonic mean over directions.", "The distance to the next band is the least at one k-point, among the states within 0.1 eV of the edge.", "A density-of-states mass is that of one band with both spins which would hold as many carriers.", "The moments are held in their order, which a real crystal may have lost at 300 K. Another order, even of nearly the same energy, can halve or double a heavy mass.", "Values are capped at 50 mₑ. A heavier mass is only rough, and the interpolation's noise can make it far too light.", "These masses can depend strongly on the U, and with the same U two codes differed by a quarter in one of our tests. Real carriers in such a crystal may hop as small polarons, which are left out.", "The remaining notes are on the crystal's structure and ground state.", "The gap in r²SCAN+U may be too narrow, but a U on Mo or W can also open a gap in a crystal that is really a metal.", "r²SCAN+U can choose the wrong magnetic order, or give one to a crystal that really has none."], "caution": "Some of these results are doubtful; see the notes after them.", "values": {"electron_mass_mₑ": 26, "electron_masses_by_direction_mₑ": {"in the ab plane": 17, "along c": "over 50"}, "electron_density_of_states_mass_mₑ": 14, "effective_density_of_conduction_states_at_300_K_per_cm3": 1.3e+21, "conduction_bottom_at": "M", "distance_to_the_next_conduction_band_of_its_spin_eV": 0.0, "distance_to_the_conduction_bottom_of_the_other_spin_eV": 1.15, "hole_mass_mₑ": 49, "hole_masses_by_direction_mₑ": {"in the ab plane": "over 50", "along c": 34}, "hole_density_of_states_mass_mₑ": 14, "effective_density_of_valence_states_at_300_K_per_cm3": 1.4e+21, "valence_top_at": "Γ", "distance_to_the_next_valence_band_of_its_spin_eV": 0.0, "distance_to_the_valence_top_of_the_other_spin_eV": 2.89}, "structure": {"cell": {"a": 4.989, "c": 10.182}, "sites": [["Na", "4e", 0, 0, 0.3352], ["Mo", "2a", 0, 0, 0], ["F", "4f", 0.2764, 0.2764, 0], ["F", "8j", 0.3167, 0.3167, 0.3529]], "relaxed_in": "r²SCAN+U (U = 2.7 eV on Mo)", "starting_structure": "a calculated one from the Alexandria database"}, "ground_state": {"method": "r²SCAN+U", "program": "dft", "energy_above_hull_meV_per_atom": 0, "magnetic_order": "ferromagnetic", "kind_of_order_is_decided_in_this_method": false}, "notes_on_the_results": {"notes": ["Electrons, whose edge lies at M: 17.2 mₑ in the ab plane and 16000 along c, with a harmonic mean of 25.8. Their density-of-states mass, that of one band with both spins which would hold as many carriers as all their valleys do, is 13.9 mₑ. Two bands of one spin meet at the edge, to within 5 meV. The other spin's edge lies about 1.15 eV higher.", "Holes, whose edge lies at Γ: 64 mₑ in the ab plane and 33.8 along c, with a harmonic mean of 49.3. Their density-of-states mass, that of one band with both spins which would hold as many carriers as all their valleys do, is 14.3 mₑ. At the edge's own wavevector, the next band of its spin lies 0.08 eV lower. Among the states within 0.1 eV of the edge, that vertical distance falls to zero. The other spin's edge lies about 2.89 eV lower.", "The remaining notes are on the crystal's structure and ground state.", "The magnetic order is undecided, since the lowest states are too close to rank with confidence."], "on_the_method": {"known_error": "We have no test on magnets or on bands as narrow as its electrons' and holes', whose masses depend strongly on the functional and the U, and whose real carriers often hop as small polarons."}}, "run_times": {"this_property": ["r²SCAN+U single point with band energies, 4 runs (18 atoms, 144 k-points, spin-polarised): from 12 s (bands at 30 k-points) to 31 s (bands at 320 k-points) on 16 vCPUs, summing to 90 s.", "BoltzTraP2, band interpolation and Boltzmann transport (18 atoms, 6 bands, 38 irreducible k-points): 5 s on 4 vCPUs (AMD EPYC).", "Together these used 24 vCPU-minutes."]}}